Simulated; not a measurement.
{"formula": "PdF4", "space_group": "P2/c", "property": "spin–orbit splittings at the band edges", "method": {"name": "r²SCAN with spin–orbit coupling", "program": "dft", "known_error": "In our tests on 11 semiconductors with no atom heavier than tellurium, r²SCAN's split-off energies were typically 5% under the measured ones (in Carrier and Wei, arXiv:cond-mat/0403409), while its gaps are usually too narrow, and its spin splittings have had only one test against measurement (Sakano et al., arXiv:1205.3005)."}, "notes": ["The bands, and so the gap, were made self-consistent with spin–orbit coupling, with no atom moved.", "The crystal has an inversion, which with time reversal keeps every level twofold, so no band's spins are split.", "Coordinates of k are in the reciprocal axes of the conventional cell.", "The remaining notes are on the crystal's structure and ground state.", "In our tests on compounds of Rh, Ir, Pd, Pt or Au with oxygen or a halogen, the gap in r²SCAN+rVV10 was typically 30 to 50% narrower than HSE06's, which may itself be too wide."], "caution": "The crystal's structure or ground state is in some doubt; see the notes after the results.", "values": {"r²SCAN_gap_without_the_coupling_eV": 1.34, "r²SCAN_gap_with_the_coupling_eV": 1.35, "valence_top_at": "zone-boundary point k = (0.5, 0.5, 0)", "conduction_bottom_at": "near k = (0.27, 0, −0.19)", "valence_spin_splitting_meV": 0, "valence_spin_splitting_coefficient_α_eV_Å": 0, "conduction_spin_splitting_meV": 0, "conduction_spin_splitting_coefficient_α_eV_Å": 0}, "structure": {"cell": {"a": 4.567, "b": 5.453, "c": 5.254, "beta": 92.02}, "sites": [["Pd", "2e", 0, 0.1366, 0.25], ["F", "4g", 0.2324, 0.1222, 0.5679], ["F", "4g", 0.2369, 0.3652, 0.0996]], "relaxed_in": "r²SCAN+rVV10", "starting_structure": "a calculated one from the Alexandria database"}, "ground_state": {"method": "r²SCAN+rVV10", "program": "dft", "energy_above_hull_meV_per_atom": 60, "magnetic_order": "none"}, "notes_on_the_results": {"notes": ["Without the coupling, neither edge is a threefold level that lies clear of the other bands, so no split-off energy is given.", "The remaining notes are on the crystal's structure and ground state.", "The crystal lies 60 meV per atom above another structure of this formula, one from the Materials Project in space group I4_1md."]}, "run_times": {"this_property": ["r²SCAN single point, 2 runs (10 atoms): 5 s (72 k-points) and 11 s (280 k-points) on 4 vCPUs (Intel Xeon).", "r²SCAN single point with band energies, 3 runs (10 atoms, 72 k-points): from 8 s (bands at 11 k-points) to 17 s (bands at 128 k-points) on 4 vCPUs (Intel Xeon), summing to 34 s.", "r²SCAN+SOC single point with band energies (10 atoms, 72 k-points, with a search for the band edges over many further k-points): 9 s on 16 vCPUs (Intel Xeon).", "Together these used 5.7 vCPU-minutes."]}}